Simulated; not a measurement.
{"formula": "Ag2Au4Sn", "space_group": "Cmmm", "property": "Bader charges", "method": {"name": "r²SCAN, with Bader's analysis of the density", "program": "our DFT code", "known_error": "In our tests on over 100 crystals, our DFT code's and VASP's mean charges of an element differed by 0.01 e in the median, and by about 0.3 e at most, in perchlorates, where our DFT code's match a calculation with all the electrons."}, "notes": ["A Bader charge is not an oxidation state: in a salt it's usually smaller, and in an alloy it also counts how the atoms share the space.", "Our own script averages the atoms' charges, and gives any maximum of the density on a bond between two like atoms of a non-metal or metalloid to those atoms.", "Electrons between the atoms, as in an electride, count as an atom's unless the density has a maximum there.", "The values leave out spin–orbit coupling."], "structure": {"cell": {"a": 5.677, "b": 9.894, "c": 4.981}, "sites": [["Ag", "4i", 0, 0.2466, 0], ["Au", "4f", 0.25, 0.25, 0.5], ["Au", "4g", 0.2446, 0, 0], ["Sn", "2c", 0.5, 0, 0.5]], "relaxed_in": "r²SCAN", "starting_structure": "a calculated one from the Alexandria database"}, "values": {"mean_charges_e": {"Ag": 0.23, "Au": -0.33, "Sn": 0.86}, "mean_basin_volumes_Å3": {"Ag": 15.9, "Au": 22.3, "Sn": 18.9}}, "ground_state": {"method": "r²SCAN", "program": "our DFT code", "energy_above_hull_meV_per_atom": 112, "magnetic_order": "none"}, "run_times": {"this_property": ["Our DFT code, r²SCAN single point with Bader charges (7 atoms, 672 k-points): 48 s on 4 vCPUs (Intel Xeon)."]}}